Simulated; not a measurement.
{"material": "amorphous Hf₈₄Mg₁₆ oxynitride with 21% N", "nominal_atomic_percent": {"Hf": 31.52, "Mg": 6.0, "N": 13.12, "O": 49.36}, "how_its_cells_were_made": "The learned potential PET-MAD-S 1.6 cooled 6 melts of about 101 atoms (starting temperature 4200 to 4500 K) at 93 to 300 K/ps, with its pressure corrected to DFT's, to 45% of their starting temperature, and then to 300 K in a few ps. VASP, in r²SCAN+rVV10 without spin, then relaxed each glass's atoms and volume at 0 K. Springs kept the hot anions from pairing. So fast a quench leaves more disorder than a real glass has, and the composition may really crystallise or unmix.", "cell": "Number 3 of 6. One cell's values scatter about the glass's.", "atoms_in_the_cell": {"Hf": 33, "Mg": 6, "N": 14, "O": 51}, "structure": {"method": "A learned potential's quench, last relaxed in r²SCAN+rVV10 by our DFT code.", "cubic_cell_side_angstrom": 10.868, "positions_angstrom": {"Hf": [[0.79, 5.31, 2.41], [8.53, 4.03, 0.28], [4.17, 6.76, 1.69], [4.21, 3.4, 6.67], [9.9, 8.94, 8.57], [6.79, 1.77, 6.27], [3.26, 3.76, 0.68], [0.44, 2.61, 0.68], [9.41, 3.64, 8.1], [7.2, 6.26, 2.62], [2.68, 9.04, 3.7], [8.78, 0.93, 9.54], [3.96, 10.54, 6.49], [5.95, 9.1, 4.04], [1.6, 8.87, 0.71], [1.69, 3.27, 8.55], [3.73, 7.33, 6.33], [0.77, 1.01, 6.29], [4.03, 6.1, 9.43], [8.26, 6.39, 5.77], [3.27, 0.75, 0.63], [9.5, 3.14, 3.59], [5.84, 3.69, 9.51], [7.06, 9.17, 0.73], [6.86, 9.34, 7.2], [0.32, 5.59, 6.07], [3.88, 5.25, 4.22], [4.46, 9.3, 9.73], [0.38, 0.12, 3.14], [3.57, 1.57, 3.73], [9.73, 8.29, 3.46], [7.61, 6.57, 9.42], [6.39, 1.33, 1.17]], "Mg": [[7.95, 0.36, 3.95], [0.26, 6.27, 9.27], [6.52, 3.47, 3.63], [1.3, 0.36, 9.1], [9.76, 7.58, 0.58], [0.64, 8.55, 6.05]], "N": [[7.84, 4.44, 9.11], [4.57, 5.29, 0.34], [2.56, 2.3, 2.05], [6.85, 10.53, 5.52], [9.89, 2.73, 10.13], [0.42, 4.73, 8.02], [10.01, 7.11, 5.2], [5.2, 10.17, 8.05], [8.03, 7.5, 7.55], [1.98, 1.97, 10.27], [3.55, 4.16, 8.86], [2.35, 10.39, 2.08], [5.15, 10.55, 0.37], [5.48, 5.33, 3.07]], "O": [[5.61, 2.55, 7.94], [10.14, 4.1, 1.77], [2.65, 8.97, 5.87], [7.91, 0.1, 0.3], [7.95, 2.19, 4.58], [0.1, 1.94, 7.91], [2.85, 5.18, 2.44], [0.2, 7.43, 7.62], [0.23, 4.5, 4.17], [0.75, 8.99, 4.12], [2.25, 2.79, 6.71], [5.38, 1.85, 2.88], [9.5, 10.23, 3.85], [5.42, 8.33, 6.0], [10.6, 1.75, 4.7], [10.75, 9.39, 1.71], [4.3, 10.27, 4.19], [8.33, 8.03, 1.9], [8.27, 1.97, 7.68], [2.26, 7.64, 2.19], [2.55, 10.12, 10.19], [10.56, 6.83, 2.24], [1.97, 0.47, 4.6], [0.39, 8.02, 10.18], [3.59, 7.73, 8.25], [4.09, 7.49, 4.01], [8.53, 8.39, 10.17], [5.8, 5.72, 8.76], [10.35, 1.6, 2.14], [6.04, 3.51, 5.59], [10.42, 10.61, 9.69], [4.36, 5.42, 6.24], [1.34, 4.54, 0.42], [2.4, 0.31, 7.47], [10.8, 10.13, 6.96], [7.32, 5.65, 0.73], [3.4, 7.7, 10.84], [8.2, 4.95, 3.8], [6.83, 10.36, 2.59], [5.78, 7.98, 2.09], [6.04, 8.05, 10.1], [3.5, 3.37, 4.59], [9.23, 4.68, 6.31], [7.52, 7.65, 4.28], [7.2, 2.42, 10.45], [4.58, 1.44, 5.84], [9.52, 5.9, 10.33], [8.28, 10.26, 8.27], [4.75, 2.4, 0.21], [7.82, 2.87, 2.03], [2.09, 6.31, 5.39]]}}, "density": {"method": "The volume that VASP's r²SCAN+rVV10 gave after the learned potential's quench.", "known_error": "It was 4% from the measured density (root mean square) in 45 oxide glasses and dense films.", "g_per_cm3": 9.12}, "thermal_conductivity": {"method": "Calculated by the harmonic theory of Allen and Feldman, in r²SCAN+rVV10 without spin, by our plane-wave PAW DFT code. That relaxed the cell's atoms again at its volume, to 0.003 eV/Å, and found its force constants by perturbation theory, at 500 eV and Γ. They were interpolated to 4×4×4 wavevectors, with the long-ranged forces of the Born charges. A mode's diffusivity sums its couplings to the others by the heat flux, and we gave that sum's delta function a Gaussian's standard deviation of 1.1 meV, which is four spacings of the lower half of the modes. The modes have Bose–Einstein statistics, and the structure is frozen at every temperature. Anharmonicity, the long free paths of sound waves, any electrons' heat and a film's interfaces are left out.", "known_error": "It usually reads low, and it failed its check on films. For about 55 bulk oxide glasses at room temperature, it gave a median 0.8 of the measured value, and 0.65 to 1.1 for eight in ten. About a quarter of those were measured as diffusivities, which we multiplied by our own heat capacities. For 19 oxide and nitride films the median was 0.8 too, but that range was 0.5 to 1.6, and it predicted the changes between one laboratory's films no better than assuming none. In–Zn and In–Ga–Zn oxides read 0.45 to 0.75, and no oxide of Hf or Zr could be checked. Other temperatures are nearly unchecked, and the cold values can be much lower still, as Si₃N₄'s was at 100 K.", "at_300_k_w_per_m_k": 0.814, "along_x_y_and_z_at_300_k_w_per_m_k": [0.8, 0.837, 0.806], "by_temperature_w_per_m_k": {"100 K": 0.4, "150 K": 0.548, "200 K": 0.665, "250 K": 0.752, "300 K": 0.814, "400 K": 0.893, "500 K": 0.938, "600 K": 0.964}}, "dielectric_response": {"method": "Perturbation theory in r²SCAN+rVV10 by our DFT code, on a shifted 2×2×2 mesh, with the ions' part from the harmonic modes at Γ. One soft mode can dominate that part in a cell.", "known_error": "These weren't themselves checked against measurements. In 356 oxide cells both constants were a median 2% above those of a method in VASP, whose static constant erred by about 25% against measured oxides. That one was 1.6 to 1.8 times too high for five of nine films with much La or Zr, and only 0.4 to 0.6 of the four highest measured constants, those of Nb₂O₅, SrTa₂O₆, LaLuO₃ and a bismuth borate.", "electronic_dielectric_constant": 4.92, "static_dielectric_constant": 22.2, "mean_born_charges_e": {"Hf": 4.85, "Mg": 2.1, "N": -3.11, "O": -2.53}}, "notes_on_the_results": {"remarks": ["1 of the 6 melts showed Bragg peaks at first, and ended amorphous only when cooled again, faster."]}, "run_times": ["r²SCAN+rVV10 relaxation, perturbation theory with a field and Allen–Feldman sums in our DFT code (104 atoms): 974 s on 16 vCPUs (AMD EPYC)."]}